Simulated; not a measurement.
{"formula": "Ag5SbS4", "space_group": "Cmc2_1", "property": "electronic permittivity and Born charges", "method": {"name": "HSE06 perturbation theory, with the ions held, on the structure from r²SCAN", "program": "dft", "known_error": "In our tests of HSE06 on 19 crystals without moments, the electronic permittivity was typically 2% from the measured one, and at worst 35% too low."}, "notes": ["Those differ slightly, which adds to the error of any difference between the runs, and can by itself fail a check.", "The indices and the reflectance, at normal incidence, hold well below the gap and above the vibrations, and the polarisability is by Clausius and Mossotti's relation. A single permittivity is a mean over directions, and the single index and the reflectance follow from the mean electronic permittivity. The principal indices are listed lowest first, and the birefringence is their spread.", "Tensors have x along a and y in the plane of a and b, and a Born tensor is that of the atom at its site's listed position, with a row for each direction of the field. An element's sites are numbered in the structure's order.", "The structure's stability wasn't tested in HSE06.", "The values leave out spin–orbit coupling.", "The remaining notes are on the crystal's structure and ground state.", "r²SCAN puts Cu's and Ag's filled d levels too high, so such a compound's gap is typically 0.6 to 1.1 eV too narrow, and can close."], "caution": "Some of these results are doubtful; see the notes after them.", "structure": {"cell": {"a": 7.79, "b": 12.387, "c": 8.811}, "sites": [["Ag", "4a", 0, 0.1426, 0], ["Ag", "8b", 0.1927, 0.0592, 0.3485], ["Ag", "8b", 0.1845, 0.3776, 0.161], ["Sb", "4a", 0, 0.3267, 0.5645], ["S", "4a", 0, 0.0254, 0.6522], ["S", "4a", 0, 0.4843, 0.9713], ["S", "8b", 0.2318, 0.2659, 0.3974]], "relaxed_in": "r²SCAN", "starting_structure": "a measured one from the Crystallography Open Database"}, "values": {"electronic_permittivity": 7.79, "refractive_index": 2.79, "principal_refractive_indices": [2.753, 2.774, 2.844], "birefringence": 0.092, "reflectance_below_the_gap": 0.223, "electronic_polarisability_Å3_per_formula_unit": 35.2, "electronic_permittivity_tensor": [[8.09, 0, 0], [0, 7.69, 0], [0, 0, 7.58]], "born_charges_e": [{"site": "Ag1", "mean": 1.0, "tensor": [[1.21, 0, 0], [0, 0.95, -0.27], [0, -0.39, 0.85]]}, {"site": "Ag2", "mean": 1.22, "tensor": [[1.18, -0.09, 0.35], [-0.06, 1.23, 0.13], [0.22, 0.12, 1.25]]}, {"site": "Ag3", "mean": 1.23, "tensor": [[1.29, 0.1, 0.02], [-0.02, 1.06, -0.08], [0, -0.1, 1.33]]}, {"site": "Sb", "mean": 2.5, "tensor": [[2.76, 0, 0], [0, 3.12, 0.04], [0, 0.16, 1.62]]}, {"site": "S1", "mean": -2.36, "tensor": [[-2.49, 0, 0], [0, -1.99, 0.1], [0, 0.16, -2.61]]}, {"site": "S2", "mean": -2.05, "tensor": [[-1.9, 0, 0], [0, -2.86, -0.47], [0, 0.12, -1.39]]}, {"site": "S3", "mean": -1.99, "tensor": [[-2.26, 0.33, 0.76], [0.41, -1.9, -0.16], [0.32, 0, -1.82]]}]}, "ground_state": {"method": "r²SCAN", "program": "dft", "energy_above_hull_meV_per_atom": 8, "magnetic_order": "none"}, "notes_on_the_results": {"notes": ["The field's k-mesh was a little too coarse. So HSE06's response is corrected by two thirds of the change that r²SCAN shows from that mesh to a converged one, since HSE06's electronic permittivity changed by about that share in our tests. Uncorrected, the mean electronic permittivity is 7.59.", "Where the gap without exact exchange is narrow or closed, as it is here, HSE06's electronic permittivity can be far off."]}, "run_times": {"this_property": ["HSE06 single point (20 atoms, 3×3×3 k-mesh): 60 s on 16 vCPUs (AMD EPYC).", "HSE06 DFPT permittivity and Born charges with their ground state (20 atoms, 3×3×3 k-mesh): 21 min on 32 vCPUs (AMD EPYC).", "r²SCAN DFPT permittivity and Born charges with their ground state (20 atoms, 3×3×3 k-mesh): 3.6 min on 16 vCPUs (AMD EPYC).", "r²SCAN DFPT permittivity and Born charges with their ground state (20 atoms, 60 k-points, further k-points of its own for the field's response): 3.0 min on 16 vCPUs (AMD EPYC).", "Together these used 13 vCPU-hours."]}}